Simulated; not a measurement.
{"formula": "CaZn2WN4", "space_group": "Pmn2_1", "property": "Pockels effect", "method": {"name": "r²SCAN perturbation theory for χ⁽²⁾, the Raman tensors, the Born charges and the vibrations at Γ, in a clamped cell at 0 K and at low optical frequency", "program": "The DFT code, with our own scripts for combining those by Veithen, Gonze and Ghosez's formula", "known_error": "In our tests on ten bulk crystals with gaps over 1.5 eV in r²SCAN, a main entry was typically 16% from the measured one and 0.6 to 1.3 times it, but three or four times off against films of AlN and GaN, and other entries were rougher."}, "notes": ["r is in Voigt's notation, with x, y and z along a, b and c. Symmetry gives the entries that aren't listed, and all change sign in the inverted crystal.", "Each largest value is over all polarisations of the light and directions of the field. The field's sense, which isn't given, is the one that makes r positive, and its parts' signs follow that.", "A field E changes the refractive index n by −n³rE/2.", "A direction in square brackets is a lattice vector's.", "The values leave out spin–orbit coupling.", "The remaining notes are on the crystal's structure and ground state.", "The gap in r²SCAN is typically 20 to 30% too narrow, by our tests."], "structure": {"cell": {"a": 7.142, "b": 5.632, "c": 5.36}, "sites": [["Ca", "2a", 0, 0.1861, 0], ["Zn", "4b", 0.2472, 0.3262, 0.4836], ["W", "2a", 0, 0.8096, 0.4788], ["N", "2a", 0, 0.1388, 0.5475], ["N", "2a", 0, 0.7783, 0.1318], ["N", "4b", 0.2107, 0.6621, 0.6099]], "relaxed_in": "r²SCAN", "starting_structure": "a calculated one from the Alexandria database"}, "values": {"largest_r_pm_per_V": 2.41, "largest_n3r_pm_per_V": 33.7, "largest_n3r_over_the_permittivity_along_the_field_pm_per_V": 2.69, "of_the_largest_r": {"light_polarised": "along a", "field": "along c", "electrons_part_pm_per_V": 1.6, "ions_part_pm_per_V": 0.82, "clamped_permittivity_along_the_field": 13.1, "vibrations_that_give_most": [{"frequency_cm-1": 402, "part_pm_per_V": -0.26, "kinetic_energy": "94% on N"}, {"frequency_cm-1": 722, "part_pm_per_V": 0.25, "kinetic_energy": "92% on N"}, {"frequency_cm-1": 463, "part_pm_per_V": 0.24, "kinetic_energy": "93% on N"}]}, "of_the_largest_n3r_over_the_permittivity": {"light_polarised": "along [101]", "field": "at θ = 75° from z and φ = 0° from x", "refractive_index": 2.424, "r_pm_per_V": 2.15, "electrons_part_pm_per_V": 1.56, "ions_part_pm_per_V": 0.59, "clamped_permittivity_along_the_field": 11.4, "vibrations_that_give_most": [{"frequency_cm-1": 162, "part_pm_per_V": 0.2, "kinetic_energy": "63% on Zn and 22% on W"}, {"frequency_cm-1": 256, "part_pm_per_V": 0.2, "kinetic_energy": "54% on Ca, 21% on Zn, 16% on W and 10% on N"}]}, "r_pm_per_V": {"r13": -2.41, "r33": 2.24, "r51": -2.11, "r42": -0.79, "r23": -0.62}, "electrons_parts_pm_per_V": {"r13": -1.6, "r33": 1.47, "r51": -1.55, "r42": -0.72, "r23": -0.73}, "ions_parts_pm_per_V": {"r13": -0.82, "r33": 0.77, "r51": -0.57, "r42": -0.08, "r23": 0.11}, "refractive_indices_for_light_polarised": {"along a": 2.41, "along b": 2.426, "along c": 2.449}}, "ground_state": {"method": "r²SCAN", "program": "dft", "energy_above_hull_meV_per_atom": 4, "magnetic_order": "none"}, "notes_on_the_results": {"notes": ["The electrons' response keeps r²SCAN's own gap, which is about 2.9 eV on its k-mesh, though a mesh can miss the band edges. The cell is clamped, as above its acoustic resonances, so the part that a piezoelectric strain adds is left out.", "The product n³r is largest for about the same light and field as r."]}, "run_times": {"this_property": ["r²SCAN DFPT Raman tensors and χ⁽²⁾ with their ground state (16 atoms, 3×3×3 k-mesh, 100-point k-mesh for the density and further k-points of its own for the field's response): 78 s on 16 vCPUs (AMD EPYC).", "r²SCAN DFPT Γ-point phonons, permittivity and Born charges with their ground state (16 atoms, 48 k-points, further k-points of its own for the field's response): 39 s on 16 vCPUs (AMD EPYC).", "Together these used 31 vCPU-minutes."]}}